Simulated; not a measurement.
{"step": "CH2CO* → CH2* + CO*", "face": "Co(0001)", "about": "Part of a network of reactions for the thermal atomic layer deposition of Co on itself. The slab was cut from the crystal at rev-vdW-DF2's lattice (a = 2.478, c = 4.003 Å), and is 6.0 Å thick, with its lowest 50% of atoms held. It's a magnet in rev-vdW-DF2, with up to 1.7 μB on an atom, and the learned potentials that proposed its structures take no spin. In rev-vdW-DF2's tests of this slab with Cl, CO and an adatom, a finer k-mesh than the energies' moved an energy of adsorption by up to 0.02 eV (1.2%), a wider cell (where the site was the same) by 0.01 eV (0.7%), and more held layers by 0.02 eV (0.9%), where the percentages are of those energies' mean size. r²SCAN+rVV10 makes the clean slab a stronger magnet than rev-vdW-DF2 does (1.80 μB an atom against 1.67), and can stand apart on it: counted from CH₄ and H₂, it puts a C atom 0.67 eV higher, against at most 0.13 on the pure metals without spin.", "method": "Plane-wave PAW DFT in our DFT code. rev-vdW-DF2 made the structures and vibrations, from starts that learned potentials proposed, and r²SCAN+rVV10, optB88-vdW and RPBE are single points on those structures. optB88-vdW is close kin to rev-vdW-DF2, so their agreement shows little, and RPBE has no dispersion, so it binds large fragments too weakly. A star marks what is adsorbed. Each fragment is alone in its cell on a clean face, where a film that grows is crowded and rough. Energies are electronic, with no zero-point energy unless they say so. The slab is Co64, with its lowest 32 atoms held, in a cell of 0.85 nm² by 22.5 Å, with a dipole correction. Its k-mesh is 2×2 shifted for structures and 3×3 shifted for energies, which are extrapolated from a Gaussian smearing of 0.2 eV. Each energy had a search for lower electronic states. rev-vdW-DF2's also tested for a magnet, and the other methods have spin only where it found one. Wavenumbers are with the slab held still, so by the reduced mass the stretch of a bond to one of its atoms is too low, by up to about half where that atom is much the lighter. Reactants and products are each at their lowest found, and apart, from runs that aren't among those timed here. Free molecules and solids were relaxed in rev-vdW-DF2 too, in cells and meshes of their own, and each method has one cutoff for them and the slab. Atoms count as bonded within 1.22 times the sum of their covalent radii plus 0.1 Å, and hollows of different stacking aren't told apart.", "search": "The learned potential PET-MAD began 18 scans and 40 guesses with the bonds half made, and refined the lowest, which it also tried at 24 other places. Another learned potential climbed from 32 copies of the lowest tops. DFT tried 4 of the lowest paths, and a lower one may exist. Moves between sites and conformers are taken to be faster than the step. One calculator jumped between all these structures, which is the likely cause of any warning on its trajectory's energy.", "known_errors": ["Against 15 barriers of small molecules on Ru, Rh, Ir and NiAl, derived from measurements (three are those of functionals that match molecular beams, one of them RPBE), the mean absolute error was 0.41 eV (46% of the mean size) in rev-vdW-DF2, 0.50 (55%) in r²SCAN+rVV10, 0.35 (39%) in optB88-vdW and 0.16 (18%) in RPBE. On average rev-vdW-DF2 put the 7 from the gas 0.56 eV (77%) too low, the 5 splittings on the surface 0.29 eV (31%) too low and the 3 recombinations 0.28 eV (22%) too high. In rev-vdW-DF2, 29 differences between them of over 0.2 eV (0.87 on average) were 58% off, and 86% had the right sign. So rev-vdW-DF2 missed our pass mark (0.2 eV and 25%, with differences under 50% off and 85% right in sign). RPBE met it. Trends between faces are barely tested. No measured case had a halogen, a precursor or a large ligand, or was on Mo or a silicide.", "A random 162 steps were searched again on PET-MAD alone, about three times as hard and from another seed. In rev-vdW-DF2 its top was over 0.1 eV lower (about 14% of a typical barrier) in 24, and that much higher in 11. Only 10 of the lower ones were converged saddles that lead to the products, and those were at most 0.5 eV lower.", "As a test of the program alone, VASP made r²SCAN+rVV10 single points on the same structures for 1099 steps of smaller fragments without spin. Its barriers differed from our DFT code's by a mean 0.004 eV (0.6% of their mean size), and by at most 0.03."], "outcome": "The top is a saddle that was converged on DFT's forces, with a negative curvature along its mode. DFT relaxations from its two sides gave the structures before and after it. Those could stop at 0.05 eV/Å, so either may be a shelf and no true minimum.", "top_above_the_reactants_eV": {"rev-vdW-DF2": 0.06, "r²SCAN+rVV10": -0.05, "optB88-vdW": 0.07, "RPBE": -0.13, "range": "0.20 eV, of values near zero (0.12 eV without RPBE)"}, "top_above_the_free_molecule_eV": {"rev-vdW-DF2": -1.38, "r²SCAN+rVV10": -1.51, "optB88-vdW": -1.28, "RPBE": -0.5, "range": "1.01 eV, 87% of their mean size (0.23 eV without RPBE)", "signs": "agree"}, "reaction_energy_eV": {"rev-vdW-DF2": -0.62, "r²SCAN+rVV10": -0.39, "optB88-vdW": -0.59, "RPBE": -0.66, "range": "0.27 eV, 48% of their mean size (0.23 eV without RPBE)", "signs": "agree"}, "rates": {"about": "By transition-state theory, at kT/h over the highest in free energy of the top and the two sides, with no tunnelling, diffusion or count of equivalent paths. Where two fragments meet, a constant is per site, and is to be multiplied by both coverages. The adsorbate's atoms vibrate harmonically on a rigid slab, with imaginary modes and those under 50 cm⁻¹ raised to that, which understates the entropy of what is loosely bound.", "°C": [200, 300, 400], "forward": "In every method its free energy only falls, so it's at the theory's ceiling of kT/h, about 1e13 per s.", "backward": {"rev-vdW-DF2_zero_point_change_to_the_top_eV": 0.06, "rev-vdW-DF2_prefactor_over_the_top_at_300_°C_per_s": "4.4e+12", "log10_rate_constant_per_s": {"rev-vdW-DF2": [4.6, 5.9, 6.9], "r²SCAN+rVV10": [7.0, 8.0, 8.6], "optB88-vdW": [4.8, 6.1, 7.1], "RPBE": [4.1, 5.5, 6.5], "range": [2.9, 2.5, 2.1], "range_without_RPBE": [2.4, 2.1, 1.7]}}, "from_the_gas": {"about": "Of an ideal gas that is trapped at every collision, and then either leaves or takes this step, on 15 sites a nm².", "collisions_per_site_and_s_at_10_Pa": [12000.0, 11000.0, 10000.0], "log10_chance_per_collision": {"rev-vdW-DF2": [0.0, 0.0, 0.0], "r²SCAN+rVV10": [0.0, 0.0, 0.0], "optB88-vdW": [0.0, 0.0, 0.0], "RPBE": [-1.0, -1.5, -1.8], "range": [1.0, 1.5, 1.8], "range_without_RPBE": [0.0, 0.0, 0.0]}}}, "in_rev-vdW-DF2": {"apart": {"CH2CO*": "C to 2 Co; C to 3 Co; O to 1 Co", "CH2*": "C to 3 Co; H to 1 Co", "CO*": "C to 3 Co"}, "along_the_path": {"before": {"eV_against_the_top_on_the_structures_mesh": -0.03, "parting_C1–C4_Å": 1.54, "bonded": "C to 3 Co; C to 1 Co"}, "top": {"eV_against_the_top_on_the_structures_mesh": 0.0, "parting_C1–C4_Å": 1.73, "bonded": "C to 3 Co; C to 1 Co"}, "after": {"eV_against_the_top_on_the_structures_mesh": -0.73, "parting_C1–C4_Å": 2.81, "bonded": "C to 3 Co (×2)"}}, "at_the_top": {"bonds_to_the_slab_Å": {"C1–Co(s)": [2.02, 2.09, 2.09], "C4–Co(s)": [1.76]}, "own_bonds_Å": {"C1–H2": 1.11, "C1–H3": 1.11, "C1–C4": 1.73, "C4–O5": 1.18}, "bader_charge_e": -0.54, "bader_charges_e": {"C1": -0.45, "H2": 0.07, "H3": 0.07, "C4": 0.86, "O5": -1.08}, "work_function_eV": {"clean": 5.21, "with_it": 5.2}, "d_band_centre_of_the_bonded_atoms_when_clean_eV": -1.39, "moment_of_the_cell_μB": {"clean": 106.89, "with_it": 105.34}, "largest_move_of_a_slab_atom_Å": 0.18, "wavenumbers_cm-1": "339i 49 127 231 361 365 442 451 526 855 902 1270 1828 2795 2842", "structure_Å": "C1 0.00 0.00 1.54; H2 0.14 0.96 2.09; H3 -0.77 -0.60 2.09; C4 1.46 -0.85 1.92; O5 1.88 -1.09 2.99; Co(s) -1.25 -0.71 0.03; Co(s) -0.01 1.44 0.03; Co(s) 1.28 -0.74 0.17"}}, "notes": ["No barrier was sought between the gas and its adsorbed state.", "In r²SCAN+rVV10, RPBE the top lies below the reactants or the products, so the barrier is only the rise to the higher of those."], "run_times": ["a search for a fragment's poses with the learned potential PET-MAD (69 atoms): 404 s on 16 vCPUs (AMD EPYC).", "a search for a step's saddles with the learned potential PET-MAD (69 atoms): 1,725 s on 16 vCPUs (Intel Xeon).", "rev-vdW-DF2 search for a saddle and its ends in our DFT code, with the learned potential PET-MAD choosing the steps, 2 runs (69 atoms): 1,002 to 1,964 s each on 16 vCPUs (Intel Xeon).", "rev-vdW-DF2 relaxation of a slab in our DFT code (64 atoms): 82 s on 16 vCPUs (Intel Xeon).", "rev-vdW-DF2 single point on a slab in our DFT code, with a search for lower electronic states, 3 runs (64 to 69 atoms): 138 to 294 s each on 16 vCPUs (AMD EPYC, Intel Xeon).", "r²SCAN+rVV10 single point on a slab in our DFT code, with a search for lower electronic states, 2 runs (64 to 69 atoms): 241 to 248 s each on 16 vCPUs (AMD EPYC).", "optB88-vdW single point on a slab in our DFT code, with a search for lower electronic states, 2 runs (64 to 69 atoms): 277 to 416 s each on 16 vCPUs (Intel Xeon).", "RPBE single point on a slab in our DFT code, with a search for lower electronic states, 2 runs (64 to 69 atoms): 124 to 180 s each on 16 vCPUs (AMD EPYC).", "searches for saddles and their ends with a learned potential, and not DFT (69 atoms): 5 s on one shared H100.", "rev-vdW-DF2 force constants of an adsorbate by finite differences in our DFT code (69 atoms): 715 s on 16 vCPUs (AMD EPYC)."]}